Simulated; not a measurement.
{"series": "the reactions of one O vacancy (at O215, a vacancy of O) in a stack of SiO₂ on 4H-SiC(11-20), by the reagent", "what_changes": "the reagent", "about": "These values are gathered from the members' own records, and the series may have further members that aren't given here. A pair of members is compared in the methods that have both. The methods disagree on it if two put it in opposite orders, each by more than any stated margin, and it's otherwise too close to tell if one is within that margin. Signs are counted likewise. A percentage is null where the mean size is within the margin. Agreement between methods doesn't show that they're right.", "quantities": [{"quantity": "the barrier from the start, in eV", "methods_and_checks": [{"for": ["H that leaves"], "about": "Plane-wave PAW DFT, with waves that fade out about a cutoff of 510 eV and end at 561, the one k-point (¼, ¼, ¼) and 0.01 eV of Gaussian smearing. A learned potential proposed each route, and r²SCAN and HSE06 each relaxed its ends and its elastic band, unless a member's note says otherwise. The other hybrids are single points on HSE06's path, and the other functionals on r²SCAN's. Each member has its own lowest route, so the partner atoms can differ, as well as what the series changes. A route has a start and an end. Each is this route's own local minimum, with the reactants or the products side by side, and their lowest form can lie well under it. Against 10 measured activation energies of H₂'s reaction with dangling bonds and of the H's loss, with zero-point terms, HSE06 was 0.35 eV off on average (16% of their size). That missed our marks, but beat predicting no change between like cases. The others' mean misses were: HISS 0.36 eV (17%), r²SCAN 0.39 eV (18%). At the Si and Ge of a channel, its barriers counted from H₂ in the gas were on average 0.33 eV too low (21%), and its energies to free an H atom 0.48 eV too high (18%). Some of the measured barriers count from H₂ dissolved in the oxide, which could move that first error by 0.1 eV (6%) either way. Those are all in Si, SiGe, SiC or SiO₂, and no other material's, passivant's or step's energy was checked."}, {"for": ["H₂", "H₂O"], "about": "Plane-wave PAW DFT, with waves that fade out about a cutoff of 510 eV and end at 561, the one k-point (¼, ¼, ¼) and 0.01 eV of Gaussian smearing. A learned potential proposed each route, and r²SCAN and HSE06 each relaxed its ends and its elastic band, unless a member's note says otherwise. The other hybrids are single points on HSE06's path, and the other functionals on r²SCAN's. Each member has its own lowest route, so the partner atoms can differ, as well as what the series changes. A route has a start and an end. Each is this route's own local minimum, with the reactants or the products side by side, and their lowest form can lie well under it. A site alone was relaxed once from the clean stack's structure, with no search for lower forms. Against 10 measured activation energies of H₂'s reaction with dangling bonds and of the H's loss, with zero-point terms, HSE06 was 0.35 eV off on average (16% of their size). That missed our marks, but beat predicting no change between like cases. The others' mean misses were: HISS 0.36 eV (17%), r²SCAN 0.39 eV (18%). At the Si and Ge of a channel, its barriers counted from H₂ in the gas were on average 0.33 eV too low (21%), and its energies to free an H atom 0.48 eV too high (18%). Some of the measured barriers count from H₂ dissolved in the oxide, which could move that first error by 0.1 eV (6%) either way. Those are all in Si, SiGe, SiC or SiO₂, and no other material's, passivant's or step's energy was checked."}], "members": [{"member": "H that leaves", "note": "The step is Si–H–Si → Si–Si + H on a nearby anion, in a cell of charge +1.", "HSE06": 1.76, "HISS": 1.99, "r²SCAN": 1.73}, {"member": "H₂", "note": "The step is Si–Si + H₂ → Si–H + H–Si. In HSE06 and r²SCAN an atom over 5 Å away moves by over 0.4 Å between the ends, so the energies may include a change in the stack itself. In r²SCAN another route's start, with the reactants placed otherwise, lies 0.36 eV under this one's, so the barrier from there is that much higher.", "HSE06": 1.84, "HISS": 2.02, "r²SCAN": 1.8, "r²SCAN+rVV10": 1.8, "RPBE": 1.72}, {"member": "H₂O", "note": "The step is Si–Si + H₂O → Si–OH + H–Si. In HSE06 and r²SCAN the program warned that an end may lie above its minimum, which would make the barrier from it too low. In HSE06 and r²SCAN an atom over 5 Å away moves by over 0.4 Å between the ends, so the energies may include a change in the stack itself. In HSE06 the path dips at least 0.07 eV under its start on that side of the top, so the barrier from that dip is higher.", "HSE06": 1.21, "HISS": 1.34, "r²SCAN": 1.32, "r²SCAN+rVV10": 1.32, "RPBE": 1.22}], "agreement": {"margin": 0.05, "all methods": {"on_each_member's_sign": {"agree": 3, "disagree": 0}, "on_each_pair's_order": {"agree": 2, "disagree": 0, "too_close_to_tell": 1}}, "HISS against HSE06": {"on_each_member's_sign": {"agree": 3, "disagree": 0}, "on_each_pair's_order": {"agree": 2, "disagree": 0, "too_close_to_tell": 1}, "mean_difference": 0.18, "mean_absolute_difference_as_percent_of_the_mean_size": 11.2, "mean_absolute_difference_in_changes_between_members_as_percent_of_their_mean_size": 15.9}, "r²SCAN against HSE06": {"on_each_member's_sign": {"agree": 3, "disagree": 0}, "on_each_pair's_order": {"agree": 3, "disagree": 0}, "mean_difference": 0.0133, "mean_absolute_difference_as_percent_of_the_mean_size": 3.7, "mean_absolute_difference_in_changes_between_members_as_percent_of_their_mean_size": 23.8}, "r²SCAN+rVV10 against HSE06": {"on_each_member's_sign": {"agree": 2, "disagree": 0}, "on_each_pair's_order": {"agree": 1, "disagree": 0}, "mean_difference": 0.035, "mean_absolute_difference_as_percent_of_the_mean_size": 4.9, "mean_absolute_difference_in_changes_between_members_as_percent_of_their_mean_size": 23.8}, "RPBE against HSE06": {"on_each_member's_sign": {"agree": 2, "disagree": 0}, "on_each_pair's_order": {"agree": 1, "disagree": 0}, "mean_difference": -0.055, "mean_absolute_difference_as_percent_of_the_mean_size": 4.3, "mean_absolute_difference_in_changes_between_members_as_percent_of_their_mean_size": 20.6}}}, {"quantity": "the reverse barrier, in eV", "methods_and_checks": [{"for": ["H that leaves"], "about": "Plane-wave PAW DFT, with waves that fade out about a cutoff of 510 eV and end at 561, the one k-point (¼, ¼, ¼) and 0.01 eV of Gaussian smearing. A learned potential proposed each route, and r²SCAN and HSE06 each relaxed its ends and its elastic band, unless a member's note says otherwise. The other hybrids are single points on HSE06's path, and the other functionals on r²SCAN's. Each member has its own lowest route, so the partner atoms can differ, as well as what the series changes. A route has a start and an end. Each is this route's own local minimum, with the reactants or the products side by side, and their lowest form can lie well under it. Against 10 measured activation energies of H₂'s reaction with dangling bonds and of the H's loss, with zero-point terms, HSE06 was 0.35 eV off on average (16% of their size). That missed our marks, but beat predicting no change between like cases. The others' mean misses were: HISS 0.36 eV (17%), r²SCAN 0.39 eV (18%). At the Si and Ge of a channel, its barriers counted from H₂ in the gas were on average 0.33 eV too low (21%), and its energies to free an H atom 0.48 eV too high (18%). Some of the measured barriers count from H₂ dissolved in the oxide, which could move that first error by 0.1 eV (6%) either way. Those are all in Si, SiGe, SiC or SiO₂, and no other material's, passivant's or step's energy was checked."}, {"for": ["H₂", "H₂O"], "about": "Plane-wave PAW DFT, with waves that fade out about a cutoff of 510 eV and end at 561, the one k-point (¼, ¼, ¼) and 0.01 eV of Gaussian smearing. A learned potential proposed each route, and r²SCAN and HSE06 each relaxed its ends and its elastic band, unless a member's note says otherwise. The other hybrids are single points on HSE06's path, and the other functionals on r²SCAN's. Each member has its own lowest route, so the partner atoms can differ, as well as what the series changes. A route has a start and an end. Each is this route's own local minimum, with the reactants or the products side by side, and their lowest form can lie well under it. A site alone was relaxed once from the clean stack's structure, with no search for lower forms. Against 10 measured activation energies of H₂'s reaction with dangling bonds and of the H's loss, with zero-point terms, HSE06 was 0.35 eV off on average (16% of their size). That missed our marks, but beat predicting no change between like cases. The others' mean misses were: HISS 0.36 eV (17%), r²SCAN 0.39 eV (18%). At the Si and Ge of a channel, its barriers counted from H₂ in the gas were on average 0.33 eV too low (21%), and its energies to free an H atom 0.48 eV too high (18%). Some of the measured barriers count from H₂ dissolved in the oxide, which could move that first error by 0.1 eV (6%) either way. Those are all in Si, SiGe, SiC or SiO₂, and no other material's, passivant's or step's energy was checked."}], "members": [{"member": "H that leaves", "note": "The step is Si–H–Si → Si–Si + H on a nearby anion, in a cell of charge +1.", "HSE06": 1.83, "HISS": 2.0, "r²SCAN": 1.69}, {"member": "H₂", "note": "The step is Si–Si + H₂ → Si–H + H–Si. In HSE06 and r²SCAN an atom over 5 Å away moves by over 0.4 Å between the ends, so the energies may include a change in the stack itself. In r²SCAN another route's start, with the reactants placed otherwise, lies 0.36 eV under this one's, so the barrier from there is that much higher.", "HSE06": 1.86, "HISS": 2.11, "r²SCAN": 1.8, "r²SCAN+rVV10": 1.78, "RPBE": 1.66}, {"member": "H₂O", "note": "The step is Si–Si + H₂O → Si–OH + H–Si. In HSE06 and r²SCAN the program warned that an end may lie above its minimum, which would make the barrier from it too low. In HSE06 and r²SCAN an atom over 5 Å away moves by over 0.4 Å between the ends, so the energies may include a change in the stack itself. In HSE06 the path dips at least 0.07 eV under its start on that side of the top, so the barrier from that dip is higher.", "HSE06": 1.56, "HISS": 1.83, "r²SCAN": 1.7, "r²SCAN+rVV10": 1.67, "RPBE": 1.39}], "agreement": {"margin": 0.05, "all methods": {"on_each_member's_sign": {"agree": 3, "disagree": 0}, "on_each_pair's_order": {"agree": 1, "disagree": 0, "too_close_to_tell": 2}}, "HISS against HSE06": {"on_each_member's_sign": {"agree": 3, "disagree": 0}, "on_each_pair's_order": {"agree": 2, "disagree": 0, "too_close_to_tell": 1}, "mean_difference": 0.23, "mean_absolute_difference_as_percent_of_the_mean_size": 13.1, "mean_absolute_difference_in_changes_between_members_as_percent_of_their_mean_size": 33.3}, "r²SCAN against HSE06": {"on_each_member's_sign": {"agree": 3, "disagree": 0}, "on_each_pair's_order": {"agree": 1, "disagree": 0, "too_close_to_tell": 2}, "mean_difference": -0.02, "mean_absolute_difference_as_percent_of_the_mean_size": 6.5, "mean_absolute_difference_in_changes_between_members_as_percent_of_their_mean_size": 93.3}, "r²SCAN+rVV10 against HSE06": {"on_each_member's_sign": {"agree": 2, "disagree": 0}, "on_each_pair's_order": {"agree": 1, "disagree": 0}, "mean_difference": 0.015, "mean_absolute_difference_as_percent_of_the_mean_size": 5.6, "mean_absolute_difference_in_changes_between_members_as_percent_of_their_mean_size": 63.3}, "RPBE against HSE06": {"on_each_member's_sign": {"agree": 2, "disagree": 0}, "on_each_pair's_order": {"agree": 1, "disagree": 0}, "mean_difference": -0.185, "mean_absolute_difference_as_percent_of_the_mean_size": 10.8, "mean_absolute_difference_in_changes_between_members_as_percent_of_their_mean_size": 10.0}}}, {"quantity": "the reaction energy, in eV", "methods_and_checks": [{"for": ["H that leaves"], "about": "Plane-wave PAW DFT, with waves that fade out about a cutoff of 510 eV and end at 561, the one k-point (¼, ¼, ¼) and 0.01 eV of Gaussian smearing. A learned potential proposed each route, and r²SCAN and HSE06 each relaxed its ends and its elastic band, unless a member's note says otherwise. The other hybrids are single points on HSE06's path, and the other functionals on r²SCAN's. Each member has its own lowest route, so the partner atoms can differ, as well as what the series changes. A route has a start and an end. Each is this route's own local minimum, with the reactants or the products side by side, and their lowest form can lie well under it. Against 10 measured activation energies of H₂'s reaction with dangling bonds and of the H's loss, with zero-point terms, HSE06 was 0.35 eV off on average (16% of their size). That missed our marks, but beat predicting no change between like cases. The others' mean misses were: HISS 0.36 eV (17%), r²SCAN 0.39 eV (18%). At the Si and Ge of a channel, its barriers counted from H₂ in the gas were on average 0.33 eV too low (21%), and its energies to free an H atom 0.48 eV too high (18%). Some of the measured barriers count from H₂ dissolved in the oxide, which could move that first error by 0.1 eV (6%) either way. Those are all in Si, SiGe, SiC or SiO₂, and no other material's, passivant's or step's energy was checked."}, {"for": ["H₂", "H₂O"], "about": "Plane-wave PAW DFT, with waves that fade out about a cutoff of 510 eV and end at 561, the one k-point (¼, ¼, ¼) and 0.01 eV of Gaussian smearing. A learned potential proposed each route, and r²SCAN and HSE06 each relaxed its ends and its elastic band, unless a member's note says otherwise. The other hybrids are single points on HSE06's path, and the other functionals on r²SCAN's. Each member has its own lowest route, so the partner atoms can differ, as well as what the series changes. A route has a start and an end. Each is this route's own local minimum, with the reactants or the products side by side, and their lowest form can lie well under it. A site alone was relaxed once from the clean stack's structure, with no search for lower forms. Against 10 measured activation energies of H₂'s reaction with dangling bonds and of the H's loss, with zero-point terms, HSE06 was 0.35 eV off on average (16% of their size). That missed our marks, but beat predicting no change between like cases. The others' mean misses were: HISS 0.36 eV (17%), r²SCAN 0.39 eV (18%). At the Si and Ge of a channel, its barriers counted from H₂ in the gas were on average 0.33 eV too low (21%), and its energies to free an H atom 0.48 eV too high (18%). Some of the measured barriers count from H₂ dissolved in the oxide, which could move that first error by 0.1 eV (6%) either way. Those are all in Si, SiGe, SiC or SiO₂, and no other material's, passivant's or step's energy was checked."}], "members": [{"member": "H that leaves", "note": "The step is Si–H–Si → Si–Si + H on a nearby anion, in a cell of charge +1.", "HSE06": -0.07, "HISS": -0.01, "r²SCAN": 0.04}, {"member": "H₂", "note": "The step is Si–Si + H₂ → Si–H + H–Si. In HSE06 and r²SCAN an atom over 5 Å away moves by over 0.4 Å between the ends, so the energies may include a change in the stack itself. In r²SCAN another route's start, with the reactants placed otherwise, lies 0.36 eV under this one's, so the barrier from there is that much higher.", "HSE06": -0.02, "HISS": -0.1, "r²SCAN": 0.0, "r²SCAN+rVV10": 0.02, "RPBE": 0.06}, {"member": "H₂O", "note": "The step is Si–Si + H₂O → Si–OH + H–Si. In HSE06 and r²SCAN the program warned that an end may lie above its minimum, which would make the barrier from it too low. In HSE06 and r²SCAN an atom over 5 Å away moves by over 0.4 Å between the ends, so the energies may include a change in the stack itself. In HSE06 the path dips at least 0.07 eV under its start on that side of the top, so the barrier from that dip is higher.", "HSE06": -0.34, "HISS": -0.49, "r²SCAN": -0.38, "r²SCAN+rVV10": -0.35, "RPBE": -0.17}], "agreement": {"margin": 0.05, "all methods": {"on_each_member's_sign": {"agree": 1, "disagree": 1, "too_close_to_tell": 1}, "on_each_pair's_order": {"agree": 2, "disagree": 0, "too_close_to_tell": 1}}, "HISS against HSE06": {"on_each_member's_sign": {"agree": 1, "disagree": 0, "too_close_to_tell": 2}, "on_each_pair's_order": {"agree": 2, "disagree": 0, "too_close_to_tell": 1}, "mean_difference": -0.0567, "mean_absolute_difference_as_percent_of_the_mean_size": 67.4, "mean_absolute_difference_in_changes_between_members_as_percent_of_their_mean_size": 65.6}, "r²SCAN against HSE06": {"on_each_member's_sign": {"agree": 1, "disagree": 0, "too_close_to_tell": 2}, "on_each_pair's_order": {"agree": 2, "disagree": 0, "too_close_to_tell": 1}, "mean_difference": 0.03, "mean_absolute_difference_as_percent_of_the_mean_size": 39.5, "mean_absolute_difference_in_changes_between_members_as_percent_of_their_mean_size": 46.9}, "r²SCAN+rVV10 against HSE06": {"on_each_member's_sign": {"agree": 1, "disagree": 0, "too_close_to_tell": 1}, "on_each_pair's_order": {"agree": 1, "disagree": 0}, "mean_difference": 0.015, "mean_absolute_difference_as_percent_of_the_mean_size": 13.9, "mean_absolute_difference_in_changes_between_members_as_percent_of_their_mean_size": 15.6}, "RPBE against HSE06": {"on_each_member's_sign": {"agree": 1, "disagree": 0, "too_close_to_tell": 1}, "on_each_pair's_order": {"agree": 1, "disagree": 0}, "mean_difference": 0.125, "mean_absolute_difference_as_percent_of_the_mean_size": 69.4, "mean_absolute_difference_in_changes_between_members_as_percent_of_their_mean_size": 28.1}}}, {"quantity": "the top's height over the separated reactants, with the site neutral, any molecule in the gas and any carrier at the band edge of 4H-SiC, in eV", "methods_and_checks": ["Plane-wave PAW DFT, with waves that fade out about a cutoff of 510 eV and end at 561, the one k-point (¼, ¼, ¼) and 0.01 eV of Gaussian smearing. A learned potential proposed each route, and r²SCAN and HSE06 each relaxed its ends and its elastic band, unless a member's note says otherwise. The other hybrids are single points on HSE06's path, and the other functionals on r²SCAN's. Each member has its own lowest route, so the partner atoms can differ, as well as what the series changes. A route has a start and an end. Each is this route's own local minimum, with the reactants or the products side by side, and their lowest form can lie well under it. A site alone was relaxed once from the clean stack's structure, with no search for lower forms. Against 10 measured activation energies of H₂'s reaction with dangling bonds and of the H's loss, with zero-point terms, HSE06 was 0.35 eV off on average (16% of their size). That missed our marks, but beat predicting no change between like cases. The others' mean misses were: HISS 0.36 eV (17%), r²SCAN 0.39 eV (18%). At the Si and Ge of a channel, its barriers counted from H₂ in the gas were on average 0.33 eV too low (21%), and its energies to free an H atom 0.48 eV too high (18%). Some of the measured barriers count from H₂ dissolved in the oxide, which could move that first error by 0.1 eV (6%) either way. Those are all in Si, SiGe, SiC or SiO₂, and no other material's, passivant's or step's energy was checked."], "members": [{"member": "H₂", "note": "The step is Si–Si + H₂ → Si–H + H–Si. In HSE06 and r²SCAN an atom over 5 Å away moves by over 0.4 Å between the ends, so the energies may include a change in the stack itself. In r²SCAN another route's start, with the reactants placed otherwise, lies 0.36 eV under this one's, so the barrier from there is that much higher.", "HSE06": 2.27, "HISS": 2.38, "r²SCAN": 2.19, "r²SCAN+rVV10": 2.09, "RPBE": 2.47}, {"member": "H₂O", "note": "The step is Si–Si + H₂O → Si–OH + H–Si. In HSE06 and r²SCAN the program warned that an end may lie above its minimum, which would make the barrier from it too low. In HSE06 and r²SCAN an atom over 5 Å away moves by over 0.4 Å between the ends, so the energies may include a change in the stack itself. In HSE06 the path dips at least 0.07 eV under its start on that side of the top, so the barrier from that dip is higher.", "HSE06": 1.74, "HISS": 1.79, "r²SCAN": 1.63, "r²SCAN+rVV10": 1.41, "RPBE": 2.28}], "agreement": {"margin": 0.05, "all methods": {"on_each_member's_sign": {"agree": 2, "disagree": 0}, "on_each_pair's_order": {"agree": 1, "disagree": 0}}, "HISS against HSE06": {"on_each_member's_sign": {"agree": 2, "disagree": 0}, "on_each_pair's_order": {"agree": 1, "disagree": 0}, "mean_difference": 0.08, "mean_absolute_difference_as_percent_of_the_mean_size": 4.0, "mean_absolute_difference_in_changes_between_members_as_percent_of_their_mean_size": 11.3}, "r²SCAN against HSE06": {"on_each_member's_sign": {"agree": 2, "disagree": 0}, "on_each_pair's_order": {"agree": 1, "disagree": 0}, "mean_difference": -0.095, "mean_absolute_difference_as_percent_of_the_mean_size": 4.7, "mean_absolute_difference_in_changes_between_members_as_percent_of_their_mean_size": 5.7}, "r²SCAN+rVV10 against HSE06": {"on_each_member's_sign": {"agree": 2, "disagree": 0}, "on_each_pair's_order": {"agree": 1, "disagree": 0}, "mean_difference": -0.255, "mean_absolute_difference_as_percent_of_the_mean_size": 12.7, "mean_absolute_difference_in_changes_between_members_as_percent_of_their_mean_size": 28.3}, "RPBE against HSE06": {"on_each_member's_sign": {"agree": 2, "disagree": 0}, "on_each_pair's_order": {"agree": 1, "disagree": 0}, "mean_difference": 0.37, "mean_absolute_difference_as_percent_of_the_mean_size": 18.5, "mean_absolute_difference_in_changes_between_members_as_percent_of_their_mean_size": 64.2}}}]}